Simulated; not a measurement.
{"formula": "AgCu2PS4", "space_group": "I-42m", "property": "point defect", "of": {"defect": "Cl on S's site"}, "method": {"name": "DD-RSH-CAM supercell at one k-point, with the atoms held where r²SCAN left them after a search in PBEsol, and corrected for its size", "program": "VASP 6.6.1, with our DFT code for the band gap and the permittivities, and pydefect 0.10.1 for the correction", "known_error": "Seventeen donors' levels were 0.19 eV from measured ones on average, but the six deeper than 0.1 eV were 0.4 off and the worst 1.7."}, "notes": ["Charges from +1 to −1 were calculated, in a supercell of 48 atoms whose images lie 10.0 Å apart. There, at one mean-value k-point, away from Γ, VASP relaxed 13 defect structures with PBEsol, and then, with r²SCAN, the best at each charge that the defect held. A relaxation stops, often at its first step in the second functional, once it is predicted to gain under 4 meV more in the first or 8 meV in the second, and that gain is counted. One that runs out of steps may have up to 50 meV left. The size correction (after Kumagai and Oba) uses a static permittivity of 9.8 to 10.0 by axis.", "Only the nearest neighbours are listed, so longer bonds may be left out.", "The remaining notes are on the crystal's structure and ground state.", "r²SCAN puts Cu's and Ag's filled d levels too high, so such a compound's gap is typically 0.6 to 1.1 eV too narrow, and can close."], "caution": "Some of these results are doubtful; see the notes after them.", "structure": {"cell": {"a": 5.503, "c": 9.73}, "sites": [["Ag", "2a", 0, 0, 0], ["Cu", "4d", 0, 0.5, 0.25], ["P", "2b", 0, 0, 0.5], ["S", "8i", 0.2139, 0.2139, 0.3722]], "relaxed_in": "r²SCAN", "starting_structure": "a calculated one from the Alexandria database"}, "values": {"host_band_gap_eV": 2.94, "stable_charges": [1, -1], "further_charges_may_be_stable": true, "transition_levels": [{"charges": "+1/-1", "above_valence_band_eV": 1.41, "below_conduction_band_eV": 1.53}]}, "ground_state": {"method": "r²SCAN", "program": "our DFT code", "energy_above_hull_meV_per_atom": 0, "magnetic_order": "none"}, "notes_on_the_results": {"notes": ["VASP then ran DD-RSH-CAM on four of the defect's structures and on the perfect cell, with the atoms held. Those are the states that were stable in r²SCAN or might become so, and the hybrid hasn't tested any other charge. The valence-band top is the perfect cell's highest level, moved by r²SCAN's step from its k-point to the true top, and the gap of 2.9 eV is DD-RSH-CAM's by our DFT code. DD-RSH-CAM's share of exact exchange falls from 100% at short range to 12% at long range, which is the inverse of the crystal's electronic permittivity, and is half way between at 0.4 Å. In our tests DD-RSH-CAM gives Cu₂O its measured gap, but makes those of CuCl, CuBr and CuI 0.5 to 0.8 eV too wide.", "As the Fermi level rises through the gap, the defect's charge goes from +1 to −1. (+1/−1) lies 1.41 eV above the valence-band top and 1.53 eV below the conduction-band bottom. It takes more than one electron at once, but there the charge 0 lies 0.03 eV higher, so near that a negative U isn't shown.", "Counting from the valence-band top, the study from r²SCAN's energies, in HSE06's gap of 2.5 eV, has (+1/0) at 1.09 eV; (0/−1) at 1.31 eV. That puts (+1/0) 1.44 eV and (0/−1) 1.23 eV below HSE06's conduction-band bottom.", "At a charge of +1, it has 1 P at 2.09 Å, where S had 1 P at 2.08 Å, 2 Cu at 2.30 Å and 1 Ag at 2.55 Å (of which 1 Ag is now 3.09 Å away and 2 Cu are now 3.01 to 3.09 Å away), and 2 Cu atoms have moved 0.6 to 0.7 Å away from the defect's site. At a charge of −1, it has 2 Cu at 2.36 Å and 1 Ag at 2.53 Å, where S had 1 P at 2.08 Å, 2 Cu at 2.30 Å and 1 Ag at 2.55 Å (of which 1 P is now 3.58 Å away), and one P atom has moved 1.3 Å away from the defect's site.", "Another form of this crystal is 2 meV per atom lower, so this one may be unstable to a distortion that this supercell can't hold."]}, "run_times": {"this_property": ["Our DFT code, r²SCAN DFPT permittivity and Born charges with their ground state (8 atoms, 5×5×5 k-mesh, further k-points of its own for the field's response): 19 s on 16 vCPUs (AMD EPYC).", "Our DFT code, RPA@r²SCAN dielectric matrix at one q-point with its ground state (8 atoms, 4 k-points, 1,323 empty bands, 150 eV screening cutoff): 22 s on 16 vCPUs (Intel Xeon).", "Our DFT code, DD-RSH-CAM single point (8 atoms, 75 k-points): 24 s on 16 vCPUs (Intel Xeon).", "Our DFT code, DD-RSH-CAM's screened stand-in single point with band energies (8 atoms, 75 k-points, bands at 3 k-points): 63 s on 16 vCPUs (Intel Xeon).", "Our DFT code, r²SCAN single point (8 atoms, 75 k-points): 4 s on 4 vCPUs (AMD EPYC).", "Our DFT code, HSE06 single point with band energies (8 atoms, 75 k-points, bands at 3 k-points): 39 s on 16 vCPUs (AMD EPYC).", "Our DFT code, r²SCAN single point with band energies (8 atoms, 147 k-points, bands at 4 k-points): 10 s on 4 vCPUs (AMD EPYC).", "Our DFT code, r²SCAN DFPT Γ-point phonons, permittivity and Born charges with their ground state (8 atoms, 5×5×5 k-mesh, further k-points of its own for the field's response): 34 s on 16 vCPUs (AMD EPYC).", "pydefect, finite-size charge corrections, 18 runs: 2 to 4 s each on 4 vCPUs (AMD EPYC), summing to 46 s.", "Its runs, timed or not, include those on the perfect crystal, and the semilocal search for the defect's structures."]}}